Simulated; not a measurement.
{"material": "amorphous SiO₂/largely crystalline HfO₂ with an oxide layer of 50% Mo and 50% Ta", "family": "dipole layers between amorphous silica and largely crystalline hafnia", "design": {"dopant": "Mo", "codopant": "Ta", "share": 50}, "added_cations_1e14_per_cm2": {"Mo": 3.63, "Ta": 3.63}, "method": "Learned potentials made this structure. NEP89 quenched the two films, and PET-MAD relaxed them, and then, with every mass set to 25 u, melted the middle of the stack at 5000 K, held it at 3200 K for 4.5 ps, cooled it to 1400 K in 9 ps and then to 100 K, and relaxed it. r²SCAN at 500 eV (PAW, Γ point, dipole correction) then relaxed it for up to 12 steps, towards 0.12 eV/Å. Atoms tagged 0 stayed where the potentials put them, and those tagged 2 moved as one body. The undoped stacks' and crystalline oxides' values were calculated beforehand in the DFT code, with the same PAW files. A threshold shift is the vacuum step of a blank, which is the same stack with a layer of HfO₂, less this stack's.", "check_against_measurements": "This method missed its check: for six elements, differences between mean shifts were 0.32 V off, where 0.25 was allowed and predicting no change gives 0.44. That supports a large change's direction, and not its size. The other quantities are unchecked. No measured shift was compared for Mo.", "limits": "There is no silicon channel, gate metal or fixed charge, and the layer was put at the interface by hand. The potentials have no explicit long-range electrostatics. PET-MAD's energies favour large dipoles more than r²SCAN's do, so it probably exaggerates differences between layers. The slab's free faces can set its gap. The melt's height is fixed by an assumed volume for each oxide, which the added thickness mostly repeats.", "note": "This is one small glass. Its step scatters from glass to glass by 0.6 to 1.2 V, depending on the layer, so only the mean of many is a prediction. A state's shares are as the DFT code divides it among the atoms, and another division would give other shares.", "zero_of_the_shifts": "The blank only adds HfO₂ to HfO₂, which should shift nothing, yet its vacuum step lies 0.26 ± 0.05 V from that of the stack with no layer, for an unknown cause. So the zero of these shifts is unsure by about that much, and those from the blank were mostly more negative than the measured ones.", "threshold_shift_of_all_cells_V": {"mean": -0.344, "standard_error": 0.074, "cells": 125, "mean_from_the_stack_with_no_layer": -0.078}, "r2SCAN": {"vacuum_step_hafnia_less_silica_eV": -1.205, "slab_gap_eV": 2.665, "highest_filled_state_shares": {"Si": 0.0, "O": 0.95, "Hf": 0.05, "Ta": 0.0, "Mo": 0.0}, "lowest_empty_state_shares": {"Si": 0.0, "O": 0.38, "Hf": 0.04, "Ta": 0.03, "Mo": 0.55}, "threshold_shift_V": -0.708, "largest_force_left_eV_per_angstrom": 0.066, "dopants": {"Mo": {"effective_coordination_number": 3.98, "oxygen_bond_angstrom": 1.775, "share_of_its_oxygens_on_Si": 0.0, "share_of_its_oxygens_on_Hf": 0.47}, "Ta": {"effective_coordination_number": 5.02, "oxygen_bond_angstrom": 1.941, "share_of_its_oxygens_on_Si": 0.11, "share_of_its_oxygens_on_Hf": 0.37}}, "Si_O_Si_bridges": 47, "oxygens_on_one_Si": 2, "O_O_bonds": 0}, "structure_from_the_learned_potentials": {"cell_angstrom": [10.5, 10.5, 30.0], "elements": "Si Si O O O O Si Si O Si Si Si O O Si O O O O O Si Si Si O Si Si O O Si Si O Si O O O O O Si Si O O O O O O O O O O O Si O Si O O O Si O O O Si O O O O O O O O Si Si O O O O O O O O Hf Hf O Hf Hf O O Hf O O Hf Hf O O O Hf O O O O O O O Hf O O Hf Hf Hf Hf O O Hf Hf O O O Hf Hf O O O O O O Hf O O Hf Hf O O O O Hf O O Hf O O O Hf O Hf O O O O Ta O Ta O O O O O O Ta Mo Mo O O O O O O O O O O O O Ta Mo Mo", "tags": "010100010111011111010101011000001110111100011011101101011010000110011010122222112222222112211212121211111112222112212221112122121212211111221111111111111111111111111111111111", "positions_angstrom": [[0.085, 1.847, 6.146], [1.034, 8.138, 9.172], [5.733, 1.923, 8.808], [1.226, 2.429, 10.926], [9.48, 2.924, 5.515], [9.494, 8.159, 6.086], [8.336, 3.964, 6.142], [1.1, 8.904, 12.16], [6.788, 7.422, 5.856], [2.849, 2.316, 11.032], [6.904, 1.825, 9.885], [3.708, 10.225, 12.196], [6.843, 3.628, 5.567], [3.232, 6.334, 11.391], [4.488, 7.338, 11.114], [3.138, 2.882, 12.534], [5.8, 6.654, 11.744], [10.07, 9.335, 12.506], [8.656, 5.58, 6.037], [8.174, 7.357, 12.762], [0.212, 9.227, 6.437], [0.124, 3.622, 11.085], [4.4, 2.756, 8.413], [9.37, 3.223, 12.051], [8.275, 7.118, 6.518], [8.723, 7.286, 9.629], [1.362, 8.932, 10.548], [4.267, 8.167, 5.074], [3.259, 9.254, 5.825], [3.869, 7.798, 8.193], [1.657, 8.867, 5.714], [5.261, 3.991, 5.828], [7.156, 2.054, 13.052], [8.062, 6.075, 10.489], [1.225, 7.373, 12.681], [4.216, 2.88, 5.203], [4.271, 8.78, 11.782], [6.518, 0.624, 12.531], [7.335, 6.212, 11.947], [3.587, 3.11, 9.793], [1.594, 2.156, 5.597], [10.28, 0.24, 5.95], [2.362, 7.375, 8.621], [4.737, 7.695, 9.55], [2.229, 9.876, 12.836], [8.092, 7.309, 8.138], [8.386, 1.569, 9.265], [3.389, 0.781, 10.993], [7.022, 3.21, 10.731], [3.715, 9.208, 7.395], [7.753, 3.32, 12.182], [8.438, 8.644, 10.528], [5.203, 6.975, 5.754], [7.39, 4.8, 12.749], [8.313, 3.641, 7.722], [7.54, 9.899, 12.873], [8.557, 8.837, 12.165], [0.012, 2.103, 7.747], [10.332, 7.087, 9.476], [4.516, 6.73, 7.193], [3.172, 1.799, 5.874], [5.078, 5.465, 5.128], [3.427, 1.845, 7.485], [0.873, 5.003, 11.486], [9.965, 3.796, 9.634], [3.462, 0.288, 5.317], [4.916, 3.97, 7.44], [4.979, 0.363, 13.052], [6.499, 0.645, 10.908], [9.313, 2.744, 8.616], [1.914, 5.967, 12.285], [0.502, 9.185, 8.055], [2.262, 6.244, 16.886], [4.344, 4.279, 23.113], [1.867, 2.524, 24.87], [4.676, 6.029, 24.924], [9.926, 2.522, 24.925], [1.868, 6.026, 24.871], [2.903, 0.693, 19.538], [9.403, 6.004, 19.531], [3.233, 9.526, 23.397], [7.116, 9.528, 24.869], [5.821, 7.775, 24.499], [0.57, 4.271, 24.5], [4.344, 0.777, 23.114], [1.816, 7.777, 22.912], [0.569, 7.772, 24.499], [7.871, 1.338, 18.962], [10.246, 2.448, 17.531], [0.572, 0.772, 24.5], [8.484, 9.525, 23.397], [10.201, 6.694, 17.205], [4.313, 7.897, 15.915], [9.596, 0.773, 23.112], [4.09, 2.402, 19.548], [7.066, 7.772, 22.912], [5.403, 0.725, 18.997], [1.867, 9.524, 24.87], [0.561, 9.438, 21.162], [7.118, 6.028, 24.872], [1.289, 3.875, 16.059], [3.141, 9.285, 21.209], [6.846, 4.297, 20.84], [5.628, 3.159, 18.195], [7.944, 2.663, 16.391], [1.749, 7.703, 20.843], [1.655, 4.44, 20.762], [3.233, 6.028, 23.398], [5.819, 0.775, 24.5], [4.675, 9.525, 24.924], [7.114, 2.524, 24.869], [4.174, 9.545, 19.388], [9.604, 9.433, 19.792], [9.927, 6.023, 24.922], [1.816, 4.275, 22.914], [5.773, 5.932, 20.505], [8.483, 2.522, 23.398], [8.484, 6.023, 23.397], [4.673, 2.529, 24.926], [8.247, 9.817, 21.224], [2.97, 2.571, 21.275], [5.742, 9.421, 20.737], [9.594, 4.271, 23.114], [8.226, 2.429, 21.263], [3.234, 2.528, 23.397], [7.066, 0.774, 22.913], [0.498, 2.697, 20.992], [5.818, 4.276, 24.501], [9.613, 2.691, 19.486], [7.064, 4.277, 22.914], [8.212, 5.987, 21.285], [1.816, 0.778, 22.912], [9.595, 7.774, 23.11], [6.735, 7.622, 20.779], [2.592, 1.217, 14.878], [9.666, 9.679, 17.702], [6.838, 0.84, 20.74], [3.014, 4.151, 19.171], [4.345, 7.777, 23.111], [9.926, 9.523, 24.924], [1.454, 0.859, 20.896], [2.914, 6.061, 21.28], [2.972, 4.344, 17.123], [2.664, 8.103, 18.886], [3.589, 10.112, 17.163], [8.23, 4.243, 19.41], [9.639, 0.856, 15.351], [8.586, 6.381, 16.14], [7.294, 10.363, 16.593], [6.703, 1.846, 17.459], [4.722, 5.524, 17.174], [5.392, 1.372, 15.999], [6.787, 6.905, 15.549], [2.239, 5.164, 13.652], [0.256, 4.468, 19.171], [3.732, 3.528, 15.417], [2.273, 3.338, 14.21], [3.649, 1.103, 16.278], [8.93, 9.934, 16.145], [8.263, 7.839, 19.532], [5.512, 8.094, 18.403], [0.306, 7.773, 19.242], [0.376, 6.092, 21.027], [3.096, 2.241, 17.565], [9.181, 4.736, 15.445], [0.468, 2.718, 14.122], [8.997, 8.293, 15.396], [1.329, 8.789, 16.34], [10.394, 0.768, 19.598], [7.795, 6.064, 17.714], [5.66, 2.592, 20.864], [9.951, 2.955, 15.802], [5.451, 7.095, 16.845], [1.355, 7.604, 17.524]]}, "structure_after_r2SCAN": {"cell_angstrom": [10.5, 10.5, 30.0], "elements": "Si Si O O O O Si Si O Si Si Si O O Si O O O O O Si Si Si O Si Si O O Si Si O Si O O O O O Si Si O O O O O O O O O O O Si O Si O O O Si O O O Si O O O O O O O O Si Si O O O O O O O O Hf Hf O Hf Hf O O Hf O O Hf Hf O O O Hf O O O O O O O Hf O O Hf Hf Hf Hf O O Hf Hf O O O Hf Hf O O O O O O Hf O O Hf Hf O O O O Hf O O Hf O O O Hf O Hf O O O O Ta O Ta O O O O O O Ta Mo Mo O O O O O O O O O O O O Ta Mo Mo", "tags": "010100010111011111010101011000001110111100011011101101011010000110011010122222112222222112211212121211111112222112212221112122121212211111221111111111111111111111111111111111", "positions_angstrom": [[0.085, 1.847, 6.146], [1.05, 8.151, 9.171], [5.733, 1.923, 8.808], [1.354, 2.445, 11.08], [9.48, 2.924, 5.515], [9.494, 8.159, 6.086], [8.336, 3.964, 6.142], [1.165, 8.922, 12.143], [6.788, 7.422, 5.856], [2.978, 2.353, 11.069], [6.923, 1.815, 9.87], [3.779, 10.223, 12.223], [6.843, 3.628, 5.567], [3.275, 6.379, 11.233], [4.558, 7.365, 11.067], [3.506, 3.005, 12.46], [5.856, 6.66, 11.713], [10.128, 9.329, 12.479], [8.656, 5.58, 6.037], [8.235, 7.351, 12.745], [0.212, 9.227, 6.437], [0.208, 3.598, 11.166], [4.4, 2.756, 8.413], [9.455, 3.208, 12.146], [8.275, 7.118, 6.518], [8.75, 7.282, 9.618], [1.407, 8.962, 10.53], [4.267, 8.167, 5.074], [3.259, 9.254, 5.825], [3.869, 7.798, 8.193], [1.657, 8.867, 5.714], [5.261, 3.991, 5.828], [7.208, 2.041, 13.038], [8.114, 6.061, 10.479], [1.309, 7.388, 12.65], [4.216, 2.88, 5.203], [4.321, 8.779, 11.784], [6.585, 0.61, 12.518], [7.389, 6.205, 11.935], [3.602, 3.134, 9.774], [1.594, 2.156, 5.597], [10.28, 0.24, 5.95], [2.362, 7.375, 8.621], [4.791, 7.758, 9.514], [2.286, 9.89, 12.846], [8.092, 7.309, 8.138], [8.384, 1.543, 9.214], [3.48, 0.806, 11.042], [7.118, 3.19, 10.725], [3.715, 9.208, 7.395], [7.825, 3.306, 12.19], [8.468, 8.64, 10.511], [5.203, 6.975, 5.754], [7.443, 4.792, 12.73], [8.313, 3.641, 7.722], [7.613, 9.896, 12.842], [8.616, 8.827, 12.143], [0.012, 2.103, 7.747], [10.36, 7.088, 9.476], [4.516, 6.73, 7.193], [3.172, 1.799, 5.874], [5.078, 5.465, 5.128], [3.427, 1.845, 7.485], [0.954, 4.992, 11.562], [10.018, 3.7, 9.707], [3.462, 0.288, 5.317], [4.916, 3.97, 7.44], [5.068, 0.326, 13.083], [6.521, 0.642, 10.899], [9.313, 2.744, 8.616], [2.039, 6.01, 12.226], [0.502, 9.185, 8.055], [3.136, 6.592, 16.831], [5.313, 4.651, 23.116], [2.837, 2.896, 24.874], [5.646, 6.401, 24.928], [10.895, 2.893, 24.928], [2.837, 6.398, 24.874], [3.824, 1.059, 19.545], [10.321, 6.356, 19.528], [4.203, 9.898, 23.401], [8.086, 9.899, 24.872], [6.791, 8.147, 24.502], [1.539, 4.643, 24.503], [5.313, 1.149, 23.117], [2.785, 8.148, 22.915], [1.538, 8.144, 24.502], [8.757, 1.732, 18.956], [11.035, 2.758, 17.543], [1.541, 1.144, 24.503], [9.454, 9.896, 23.4], [11.13, 7.102, 17.146], [5.124, 8.252, 15.885], [10.565, 1.145, 23.116], [5.003, 2.771, 19.535], [8.036, 8.144, 22.915], [6.309, 1.089, 18.974], [2.837, 9.896, 24.874], [1.525, 9.791, 21.164], [8.087, 6.399, 24.875], [2.066, 4.157, 16.06], [4.112, 9.636, 21.201], [7.776, 4.673, 20.862], [6.512, 3.517, 18.169], [8.741, 2.966, 16.331], [2.708, 8.056, 20.836], [2.599, 4.804, 20.753], [4.202, 6.4, 23.401], [6.788, 1.147, 24.503], [5.645, 9.897, 24.927], [8.083, 2.896, 24.872], [5.099, 9.906, 19.376], [10.561, 9.788, 19.808], [10.896, 6.394, 24.925], [2.786, 4.647, 22.918], [6.725, 6.321, 20.541], [9.452, 2.894, 23.402], [9.453, 6.395, 23.4], [5.643, 2.9, 24.929], [9.201, 10.184, 21.232], [3.926, 2.95, 21.275], [6.703, 9.796, 20.699], [10.563, 4.643, 23.117], [9.176, 2.783, 21.273], [4.203, 2.899, 23.4], [8.035, 1.146, 22.916], [1.447, 3.069, 21.002], [6.788, 4.648, 24.504], [10.529, 3.051, 19.512], [8.033, 4.648, 22.918], [9.167, 6.354, 21.293], [2.786, 1.149, 22.916], [10.564, 8.146, 23.113], [7.697, 8.004, 20.808], [3.284, 1.521, 14.941], [10.536, 10.034, 17.721], [7.778, 1.21, 20.742], [3.899, 4.487, 19.123], [5.314, 8.149, 23.114], [10.895, 9.894, 24.927], [2.386, 1.231, 20.908], [3.87, 6.42, 21.275], [3.797, 4.67, 17.052], [3.598, 8.456, 18.859], [4.477, 10.462, 17.176], [9.15, 4.596, 19.44], [10.423, 1.146, 15.364], [9.478, 6.738, 16.18], [8.093, 10.67, 16.656], [7.531, 2.155, 17.461], [5.548, 5.855, 17.139], [6.203, 1.756, 15.97], [7.646, 7.24, 15.646], [2.647, 5.344, 13.566], [1.174, 4.823, 19.165], [4.465, 3.88, 15.304], [2.915, 3.578, 14.206], [4.468, 1.427, 16.253], [9.735, 10.256, 16.189], [9.21, 8.208, 19.554], [6.38, 8.435, 18.377], [1.249, 8.124, 19.224], [1.333, 6.459, 21.018], [3.986, 2.581, 17.543], [9.999, 5.084, 15.462], [1.089, 2.993, 14.128], [9.819, 8.638, 15.394], [2.256, 9.201, 16.353], [11.32, 1.131, 19.627], [8.794, 6.391, 17.79], [6.604, 2.962, 20.834], [10.686, 3.28, 15.825], [6.251, 7.448, 16.831], [2.279, 7.98, 17.498]]}, "run_times": ["melt and quench of 2 cells with the learned potential PET-MAD, 64 runs (174 atoms): 3,138 to 5,772 s each on 4 vCPUs (AMD EPYC, Intel Xeon).", "r²SCAN relaxation, 128 runs (174 atoms): 139 to 947 s each on 16 vCPUs (AMD EPYC, Intel Xeon).", "HSE06 single point, 4 runs (174 atoms): 534 to 1,585 s each on 16 vCPUs (AMD EPYC, Intel Xeon)."]}